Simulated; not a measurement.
{"formula": "Mg(OH)2", "space_group": "P-3m1", "property": "relaxed structure and ground state", "method": {"name": "r²SCAN+D3", "program": "dft", "in_general": "The crystal is relaxed with density functional theory in a plane-wave PAW code, using r²SCAN+D3, with spin. That is r²SCAN, a meta-GGA functional, with the D3(BJ) correction for dispersion forces. DFT starts from a learned potential's guess (PET-MAD or PET-OMat) where that lies near the starting structure, and from the starting structure too where the guess goes far. A few collinear magnetic orders are tried wherever a moment survives, and the relaxation keeps the starting symmetry unless such an order lowers it. All this is at 0 K, for perfectly ordered crystals, without zero-point energy, spin–orbit coupling or a Hubbard U. D3 adds an attraction between pairs of atoms, whose strength goes by their elements and their numbers of neighbours. It is used with Becke–Johnson damping and without its three-body term. D4 has one, but its pair terms differ too, since they depend on charges and have other fitted numbers. In the binding between layers, chains or molecules, that difference outweighed the triples in about half of 38 crystals that we compared. For some elements the pairs' strength can change abruptly with the number of neighbours, which put steps of up to 75 meV per atom in the energies of their measured crystals as we scaled the cells. Such steps turned up with Cr, Mn, Fe, Co, Ni, Ge, Mo, Tc, Ru, Pd, In, Sn, W, Re, Tl and Pb, though seldom with some of them."}, "values": {"volume_Å3_per_atom": 7.81, "density_g_per_cm3": 2.48, "formation_energy_eV_per_atom": -1.904, "band_gap_eV": 5.35, "least_direct_gap_eV": 5.35, "magnetic_order": "none"}, "structure": {"cell": {"a": 3.13, "c": 4.603}, "sites": [["Mg", "1a", 0, 0, 0], ["O", "2d", "1/3", "2/3", 0.2253], ["H", "2d", "1/3", "2/3", 0.4338]], "relaxed_in": "r²SCAN+D3", "starting_structure": "a measured one from the Crystallography Open Database", "before_relaxation": {"space_group": "P-3m1", "cell": {"a": 3.142, "c": 4.766}, "sites": [["Mg", "1a", 0, 0, 0], ["O", "2d", "1/3", "2/3", 0.2216], ["H", "2d", "1/3", "2/3", 0.4303]]}}, "measured": ["Measured at an unlisted temperature: a = 3.142 Å and c = 4.766 Å (Neues Jahrbuch für Mineralogie. Monatshefte, page 137, 1967; COD 1000054). The relaxed volume is 4.2% smaller. In the measured cell, the relaxed fractional coordinates put every atom within 0.02 Å of its measured place."], "notes_on_the_results": {"notes": ["Relaxed Mg(OH)₂: space group P-3m1, 5 atoms in the primitive cell, 7.81 Å³ per atom, 2.48 g/cm³", "Neighbours: Mg has 6 O at 2.08 Å [MgO₆ octahedron, angles 83 to 97°]. O has 1 H at 0.96 Å and 3 Mg at 2.08 Å. H has 1 O at 0.96 Å, and faces 3 O at 2.39 Å (O–H···O 131°). The shortest Mg–Mg distance is 3.13 Å.", "The strongest bonds, judged by their lengths, form layers, and the shortest contact between those is H–H at 1.91 Å. Between atoms other than H it is O–O at 3.11 Å.", "Formation energy: −1.904 eV per atom, from hcp Mg (space group P6_3/mmc), O₂ molecules and H₂ molecules.", "Magnetism: no moments survive from a start with parallel spins.", "Band gap (r²SCAN+D3): 5.35 eV, direct, at Γ."]}, "run_times": {"this_calculation": ["r²SCAN+D3 single point (5 atoms, 245 k-points, spin-polarised): 5 s on 4 vCPUs (Intel Xeon).", "r²SCAN+D3 relaxation, 2 runs (5 atoms): 5 s (245 k-points, 9 steps) and 5 s (1,176 k-points, 2 steps) on 4 vCPUs (Intel Xeon).", "r²SCAN+D3 single point with band energies, 2 runs (5 atoms, 288 k-points): 1 s (bands at 4 k-points) and 2 s (bands at 192 k-points) on 4 vCPUs (Intel Xeon).", "s-dftd3, D3 dispersion energies at several volumes (5 atoms): 1 s on 4 vCPUs (AMD EPYC).", "Together these used 76 vCPU-seconds."]}}